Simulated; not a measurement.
{"formula": "AgBr", "space_group": "Fm-3m", "property": "the gap in a hybrid whose share of exact exchange follows the crystal's screening", "method": {"name": "a dielectric-dependent hybrid, starting from the crystal as relaxed in r²SCAN", "program": "dft", "run_in": "DD-r²SCANH with spin–orbit coupling", "in_general": "DD-r²SCANH is r²SCAN with a share 1/ε∞ of exact exchange at every range. Elements beyond Ni bring spin–orbit coupling, except beside some lanthanides. Zero-point motion, narrowing wide gaps by up to 1 eV, is omitted. Allowing for both, over 39 solids (Riemelmoser et al., 2026, Nat. Commun. 17, 8323) its mean error was 0.1 eV for gaps under 4.5 eV and 0.4 above. HSE06 rivals it only below 2 eV. The DFT code gives the permittivity and the levels, and our own scripts find the band edges among them.", "caveats": ["This hybrid has no fitted number, but its authors chose r²SCAN as its base by agreement with measured band gaps, and this crystal may have been among those compared."]}, "notes": ["The DFT code calculated the crystal as relaxed in r²SCAN, with no atom moved, in the dielectric-dependent hybrid DD-r²SCANH, which here is r²SCAN with 19.1% exact exchange at every range.", "That share is the inverse of the electronic permittivity, which by perturbation theory in r²SCAN is 5.22."], "values": {"band_gap_by_DD-r²SCANH_in_eV": 2.57, "excess_of_the_least_direct_gap_over_the_band_gap_by_DD-r²SCANH_in_eV": 1.71, "electronic_permittivity_by_r²SCAN": 5.22}, "structure": {"cell": {"a": 5.785}, "sites": [["Ag", "4a", 0, 0, 0], ["Br", "4b", 0.5, 0.5, 0.5]], "relaxed_in": "r²SCAN", "starting_structure": "a measured one from the Crystallography Open Database"}, "notes_on_the_results": {"notes": ["Band gap in DD-r²SCANH, with spin–orbit coupling: 2.57 eV, indirect, from L to Γ. The least direct gap is 4.28 eV, at Γ. Without the coupling the band gap is 2.68 eV."]}, "run_times": {"this_calculation": ["r²SCAN DFPT permittivity and Born charges with their ground state (2 atoms, 6×6×6 k-mesh, 6×6×6 k-mesh for the field's response in a reduced basis): 14 s on 4 vCPUs (Intel Xeon).", "r²SCAN-based global hybrid single point with band energies (2 atoms, 7×7×7 k-mesh, bands at 2 k-points): 7 s on 16 vCPUs (Intel Xeon).", "r²SCAN+SOC single point with band energies (2 atoms, 5×5×5 k-mesh, with a search for the band edges over many further k-points): 7 s on 4 vCPUs (Intel Xeon).", "r²SCAN-based global hybrid+SOC single point with band energies (2 atoms, 7×7×7 k-mesh, bands at 1 k-point): 21 s on 16 vCPUs (Intel Xeon).", "Together these used 8.9 vCPU-minutes."]}}